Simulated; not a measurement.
{"formula": "AgCr2Se4", "space_group": "Fd-3m", "property": "shifts of the vibrations at Γ with pressure", "method": {"name": "harmonic modes at Γ, from force constants by displacements in r²SCAN, in cells with 2% less and more volume, with the shape and atoms relaxed, in the same magnetic order", "program": "The DFT code, with our own scripts for the modes and their slopes", "known_error": "In our only test on a metal, Sb, the slope was nearly twice the measured one, while in 14 insulators without moments, half of 62 measured slopes, all under 10 cm⁻¹ per GPa, were met within 0.4."}, "notes": ["A Grüneisen parameter is −d ln ν/d ln V, and a slope is that times the frequency over the bulk modulus, both at zero pressure and 0 K.", "In our tests, two codes' Grüneisen parameters differed by up to 0.15 for lines above 170 cm⁻¹, and mostly by up to 0.4 for those from 90 to 150, and none under 90 was compared. For a line near 90 cm⁻¹ that pressure softens fast, they were −5.9 and −4.4.", "In our tests on 20 non-magnetic metals in r²SCAN, 1.5 times the k-points along each axis changed the highest line's Grüneisen parameter by 3% or less in 18, and by 10 and 14% in the other two.", "The k-points can move a metal's low modes far: in our tests a denser mesh raised one by half in one metal, and made a large imaginary one real in another.", "The remaining notes are on the crystal's structure and ground state.", "Without a U, r²SCAN can turn an insulating sulfide or selenide with moments into a metal, as r²SCAN did GaV₄S₈ in our tests, though most such metals had no gap in HSE06 either.", "r²SCAN can give a metal moments that are too large, or that the real one lacks, and can choose the wrong order."], "caution": "Some of these results are doubtful; see the notes after them.", "values": {"highest_mode_slope_cm-1_per_GPa": 6.8, "highest_mode_gruneisen_parameter": 1.85, "least_gruneisen_parameter_of_modes_from_50_cm-1": -0.2, "modes": [{"frequency_cm-1": 75, "symmetry": "T1u", "allowed_in": "infrared", "gruneisen_parameter": -0.1, "slope_cm-1_per_GPa": -0.1, "kinetic_energy_and_motion": "Ag 46%, Se 40%"}, {"frequency_cm-1": 81, "symmetry": "T2g", "allowed_in": "Raman", "gruneisen_parameter": 1.5, "slope_cm-1_per_GPa": 1.7, "kinetic_energy_and_motion": "Ag 82%, Se 18%"}, {"frequency_cm-1": 88, "symmetry": "T2u", "allowed_in": "neither Raman nor infrared", "gruneisen_parameter": -0.2, "slope_cm-1_per_GPa": -0.2, "kinetic_energy_and_motion": "Se 72%, Cr 28%"}, {"frequency_cm-1": 131, "symmetry": "Eu", "allowed_in": "neither Raman nor infrared", "gruneisen_parameter": -0.1, "slope_cm-1_per_GPa": -0.2, "kinetic_energy_and_motion": "Se 71%, Cr 29%"}, {"frequency_cm-1": 137, "symmetry": "T1g", "allowed_in": "neither Raman nor infrared", "gruneisen_parameter": 1.3, "slope_cm-1_per_GPa": 2.5, "kinetic_energy_and_motion": "Se 100%"}, {"frequency_cm-1": 142, "symmetry": "Eg", "allowed_in": "Raman", "gruneisen_parameter": 1.3, "slope_cm-1_per_GPa": 2.5, "kinetic_energy_and_motion": "Se 100%"}, {"frequency_cm-1": 161, "symmetry": "T2g", "allowed_in": "Raman", "gruneisen_parameter": 1.4, "slope_cm-1_per_GPa": 3.1, "kinetic_energy_and_motion": "Se 96%"}, {"frequency_cm-1": 169, "symmetry": "T1u", "allowed_in": "infrared", "gruneisen_parameter": 2.2, "slope_cm-1_per_GPa": 5.2, "kinetic_energy_and_motion": "Se 46%, Ag 33%, Cr 21%; stretches Ag–Se"}, {"frequency_cm-1": 191, "symmetry": "A2u", "allowed_in": "neither Raman nor infrared", "gruneisen_parameter": 1.25, "slope_cm-1_per_GPa": 3.3, "kinetic_energy_and_motion": "Se 72%, Cr 28%"}, {"frequency_cm-1": 202, "symmetry": "T2g", "allowed_in": "Raman", "gruneisen_parameter": 2.16, "slope_cm-1_per_GPa": 6.1, "kinetic_energy_and_motion": "Se 86%; stretches Ag–Se"}, {"frequency_cm-1": 206, "symmetry": "Eu", "allowed_in": "neither Raman nor infrared", "gruneisen_parameter": 2.2, "slope_cm-1_per_GPa": 6.3, "kinetic_energy_and_motion": "Cr 71%, Se 29%; stretches Cr–Se"}, {"frequency_cm-1": 221, "symmetry": "A1g", "allowed_in": "Raman", "gruneisen_parameter": 1.64, "slope_cm-1_per_GPa": 5.0, "kinetic_energy_and_motion": "Se 100%; stretches Ag–Se"}, {"frequency_cm-1": 221, "symmetry": "T2u", "allowed_in": "neither Raman nor infrared", "gruneisen_parameter": 1.64, "slope_cm-1_per_GPa": 5.0, "kinetic_energy_and_motion": "Cr 72%, Se 28%; stretches Cr–Se"}, {"frequency_cm-1": 233, "symmetry": "T1u", "allowed_in": "infrared", "gruneisen_parameter": 1.65, "slope_cm-1_per_GPa": 5.3, "kinetic_energy_and_motion": "Cr 74%, Se 26%; stretches Cr–Se"}, {"frequency_cm-1": 260, "symmetry": "T1u", "allowed_in": "infrared", "gruneisen_parameter": 1.43, "slope_cm-1_per_GPa": 5.2, "kinetic_energy_and_motion": "Cr 71%, Se 28%; stretches Cr–Se"}, {"frequency_cm-1": 263, "symmetry": "A2u", "allowed_in": "neither Raman nor infrared", "gruneisen_parameter": 1.85, "slope_cm-1_per_GPa": 6.8, "kinetic_energy_and_motion": "Cr 72%, Se 28%; stretches Cr–Se"}], "bulk_modulus_GPa": 72}, "structure": {"origin_choice": 2, "cell": {"a": 10.673}, "sites": [["Ag", "8a", 0.125, 0.125, 0.125], ["Cr", "16d", 0.5, 0.5, 0.5], ["Se", "32e", 0.2634, 0.2634, 0.2634]], "relaxed_in": "r²SCAN", "starting_structure": "a calculated one, made by putting other elements into a structure from the Materials Project or the Crystallography Open Database and relaxing it with the learned potential PET-OMat"}, "ground_state": {"method": "r²SCAN", "program": "dft", "energy_above_hull_meV_per_atom": 0, "magnetic_order": "ferromagnetic"}, "notes_on_the_results": {"notes": ["If it's really a metal, free electrons largely hide the infrared lines.", "A separate calculation of its harmonic spectrum, by frozen waves, found no imaginary mode at its own wavevectors."]}, "run_times": {"this_property": ["r²SCAN relaxation in a fixed cell, 3 runs (14 atoms, 7×7×7 k-mesh, spin-polarised): from 14 s (1 step) to 34 s (3 steps) on 16 vCPUs (AMD EPYC), summing to 72 s.", "r²SCAN finite-difference Γ-point phonons with their ground state, 3 runs (14 atoms, 7×7×7 k-mesh, spin-polarised): 6.7 to 8.2 min each on 16 vCPUs (Intel Xeon), summing to 23 min.", "Together these used 6.3 vCPU-hours."]}}